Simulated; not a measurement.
{"material": "amorphous SiO₂/largely crystalline HfO₂ with an oxide layer of 75% Sn and 25% Lu", "family": "dipole layers between amorphous silica and largely crystalline hafnia", "design": {"dopant": "Lu", "codopant": "Sn", "share": 75}, "added_cations_1e14_per_cm2": {"Lu": 1.81, "Sn": 5.44}, "method": "Learned potentials made this structure. NEP89 quenched the two films, and PET-MAD relaxed them, and then, with every mass set to 25 u, melted the middle of the stack at 5000 K, held it at 3200 K for 4.5 ps, cooled it to 1400 K in 9 ps and then to 100 K, and relaxed it. r²SCAN at 500 eV (PAW, Γ point, dipole correction) then relaxed it for up to 12 steps, towards 0.12 eV/Å. Atoms tagged 0 stayed where the potentials put them, and those tagged 2 moved as one body. The undoped stacks' and crystalline oxides' values were calculated beforehand in the DFT code, with the same PAW files. A threshold shift is the vacuum step of a blank, which is the same stack with a layer of HfO₂, less this stack's.", "check_against_measurements": "This method missed its check: for six elements, differences between mean shifts were 0.32 V off, where 0.25 was allowed and predicting no change gives 0.44. That supports a large change's direction, and not its size. The other quantities are unchecked. No measured shift was compared for Lu. No measured shift was compared for Sn.", "limits": "There is no silicon channel, gate metal or fixed charge, and the layer was put at the interface by hand. The potentials have no explicit long-range electrostatics. PET-MAD's energies favour large dipoles more than r²SCAN's do, so it probably exaggerates differences between layers. The slab's free faces can set its gap. The melt's height is fixed by an assumed volume for each oxide, which the added thickness mostly repeats.", "note": "This is one small glass. Its step scatters from glass to glass by 0.6 to 1.2 V, depending on the layer, so only the mean of many is a prediction. A state's shares are as the DFT code divides it among the atoms, and another division would give other shares.", "zero_of_the_shifts": "The blank only adds HfO₂ to HfO₂, which should shift nothing, yet its vacuum step lies 0.26 ± 0.05 V from that of the stack with no layer, for an unknown cause. So the zero of these shifts is unsure by about that much, and those from the blank were mostly more negative than the measured ones. This layer's mean shift is negative from the blank and positive from the stack with no layer, so the calculation doesn't show which way it moves a threshold.", "threshold_shift_of_all_cells_V": {"mean": -0.09, "standard_error": 0.071, "cells": 122, "mean_from_the_stack_with_no_layer": 0.162}, "r2SCAN": {"vacuum_step_hafnia_less_silica_eV": -1.438, "slab_gap_eV": 2.881, "highest_filled_state_shares": {"Si": 0.02, "O": 0.93, "Hf": 0.0, "Sn": 0.01, "Lu": 0.04}, "lowest_empty_state_shares": {"Si": 0.06, "O": 0.55, "Hf": 0.02, "Sn": 0.36, "Lu": 0.01}, "threshold_shift_V": -0.089, "largest_force_left_eV_per_angstrom": 0.066, "dopants": {"Lu": {"effective_coordination_number": 4.22, "oxygen_bond_angstrom": 2.167, "share_of_its_oxygens_on_Si": 0.6, "share_of_its_oxygens_on_Hf": 0.3}, "Sn": {"effective_coordination_number": 4.83, "oxygen_bond_angstrom": 2.027, "share_of_its_oxygens_on_Si": 0.56, "share_of_its_oxygens_on_Hf": 0.36}}, "Si_O_Si_bridges": 40, "oxygens_on_one_Si": 18, "O_O_bonds": 0}, "structure_from_the_learned_potentials": {"cell_angstrom": [10.5, 10.5, 29.0], "elements": "Si O O O O O O O O O Si O Si O O Si Si Si O O O O Si O O O O O Si O O Si O O O Si Si O O O O O O O O Si O Si O O Si Si Si O Si Si Si Si O O Si O O Si O O O Si O O Si O O O Hf Hf Hf O O Hf Hf O O O O Hf O O O Hf O O Hf O O O Hf O O Hf Hf Hf O Hf O O O O Hf O Hf O O O Hf Hf O O O O Hf O Hf O Hf O O O O Hf O O O O O O O Hf O O O O Hf Hf O O O Sn O O Sn Lu O Sn O Sn O O O O O Sn Lu O O O Sn", "tags": "10111111100010110000100100100100111111000100100010111111100011001100011121121111111122221112121212122121122122222111212221212212122211211121122211111111111111111111111", "positions_angstrom": [[6.2, 4.863, 11.687], [1.604, 3.578, 8.461], [8.994, 1.62, 9.524], [0.753, 2.365, 10.819], [6.496, 6.261, 12.478], [8.382, 9.574, 9.515], [8.5, 2.573, 15.996], [6.0, 4.86, 10.08], [4.689, 10.272, 10.848], [5.848, 6.997, 8.824], [1.526, 3.075, 6.928], [8.261, 9.441, 5.197], [9.832, 2.153, 14.867], [1.726, 1.472, 6.863], [1.519, 6.804, 14.921], [2.815, 6.752, 13.874], [8.939, 3.014, 5.843], [4.393, 4.19, 6.87], [9.164, 0.213, 7.32], [5.529, 4.785, 5.812], [6.308, 2.11, 13.964], [5.599, 0.946, 6.026], [9.341, 0.075, 5.702], [4.584, 10.355, 14.296], [7.541, 5.536, 7.381], [2.897, 3.779, 6.264], [4.367, 4.476, 18.698], [0.413, 10.182, 5.44], [8.28, 0.438, 8.64], [4.709, 4.534, 12.284], [4.138, 5.215, 8.103], [7.196, 8.347, 5.829], [2.313, 5.581, 12.705], [9.322, 8.371, 11.67], [0.535, 0.081, 9.83], [5.418, 9.361, 15.37], [1.19, 9.249, 9.242], [7.211, 3.685, 12.026], [1.435, 9.415, 7.68], [3.192, 10.084, 5.792], [8.231, 4.339, 5.14], [9.07, 0.536, 14.657], [5.116, 2.912, 7.566], [6.744, 0.899, 8.355], [8.364, 6.924, 9.591], [7.1, 5.345, 5.822], [7.702, 2.66, 6.867], [7.386, 6.855, 8.325], [2.697, 9.197, 9.814], [7.171, 6.848, 5.141], [2.05, 2.706, 9.808], [4.915, 5.83, 9.351], [10.114, 1.147, 10.598], [9.031, 2.79, 13.521], [3.779, 10.387, 9.521], [9.168, 8.254, 10.112], [7.45, 3.151, 13.547], [1.708, 10.411, 6.424], [7.702, 8.119, 7.359], [9.097, 1.572, 5.051], [1.419, 0.7, 15.477], [7.297, 4.524, 14.516], [4.488, 10.1, 8.021], [6.295, 1.896, 7.164], [0.178, 8.037, 9.479], [5.378, 2.683, 16.555], [5.653, 8.899, 5.847], [4.717, 10.113, 6.412], [10.487, 3.394, 6.354], [2.672, 3.784, 10.878], [3.379, 5.074, 11.568], [3.772, 6.191, 10.459], [4.757, 5.97, 23.948], [1.729, 3.786, 18.002], [5.639, 6.04, 18.299], [6.196, 9.473, 22.422], [0.145, 2.442, 18.486], [6.732, 7.826, 18.357], [1.169, 7.944, 18.136], [7.888, 0.743, 19.831], [2.409, 7.751, 19.726], [3.774, 2.472, 20.112], [1.234, 2.541, 20.26], [6.477, 5.938, 20.238], [2.315, 5.972, 23.897], [0.945, 2.472, 22.416], [10.008, 9.472, 23.948], [5.081, 0.723, 22.13], [9.7, 4.122, 17.771], [8.173, 4.62, 16.453], [9.065, 9.367, 19.87], [10.33, 7.722, 22.134], [5.24, 9.382, 18.609], [5.082, 7.721, 22.135], [0.828, 1.405, 14.064], [10.331, 4.223, 22.132], [0.116, 9.601, 18.556], [2.315, 2.473, 23.89], [1.201, 9.603, 15.525], [8.861, 4.221, 23.525], [6.198, 2.472, 22.427], [8.146, 4.35, 19.884], [10.008, 5.972, 23.948], [7.928, 7.707, 19.926], [4.312, 0.716, 18.468], [5.081, 4.221, 22.134], [2.357, 0.72, 21.935], [6.79, 10.097, 15.642], [0.946, 5.973, 22.422], [2.315, 9.476, 23.895], [3.609, 4.22, 23.523], [7.566, 2.475, 23.904], [7.609, 4.218, 21.941], [9.073, 6.092, 19.828], [2.606, 4.118, 19.774], [8.284, 0.435, 16.53], [7.609, 0.728, 21.941], [9.317, 0.837, 18.334], [7.608, 7.722, 21.94], [4.756, 9.471, 23.946], [3.609, 0.72, 23.52], [9.374, 9.177, 16.953], [6.195, 5.971, 22.424], [3.285, 2.808, 13.701], [3.61, 7.72, 23.524], [7.566, 9.476, 23.895], [6.507, 9.532, 20.342], [2.359, 4.224, 21.936], [9.118, 2.6, 19.968], [8.86, 7.722, 23.524], [10.009, 2.471, 23.945], [10.33, 0.722, 22.13], [6.827, 9.741, 12.331], [1.71, 5.917, 20.227], [4.756, 2.47, 23.949], [1.395, 0.682, 18.42], [5.725, 8.14, 14.321], [2.78, 0.692, 19.865], [7.566, 5.973, 23.897], [2.868, 1.195, 15.904], [6.838, 0.402, 18.155], [2.358, 7.722, 21.94], [0.946, 9.472, 22.42], [8.861, 0.722, 23.525], [9.55, 0.663, 11.976], [3.721, 9.385, 19.992], [6.44, 5.974, 16.365], [5.956, 6.148, 14.426], [7.076, 4.354, 18.174], [6.531, 2.428, 20.101], [4.967, 9.262, 12.554], [1.446, 3.185, 13.096], [8.982, 8.226, 14.253], [10.381, 8.051, 15.555], [0.322, 3.695, 14.951], [5.188, 2.538, 18.53], [4.668, 8.975, 16.705], [9.595, 6.178, 16.187], [3.024, 1.418, 9.521], [0.202, 1.526, 16.334], [3.984, 5.996, 14.72], [8.661, 9.714, 13.01], [0.88, 5.028, 16.435], [4.121, 7.249, 18.752], [1.222, 9.44, 20.33], [3.365, 8.011, 12.985], [4.508, 1.912, 14.922]]}, "structure_after_r2SCAN": {"cell_angstrom": [10.5, 10.5, 29.0], "elements": "Si O O O O O O O O O Si O Si O O Si Si Si O O O O Si O O O O O Si O O Si O O O Si Si O O O O O O O O Si O Si O O Si Si Si O Si Si Si Si O O Si O O Si O O O Si O O Si O O O Hf Hf Hf O O Hf Hf O O O O Hf O O O Hf O O Hf O O O Hf O O Hf Hf Hf O Hf O O O O Hf O Hf O O O Hf Hf O O O O Hf O Hf O Hf O O O O Hf O O O O O O O Hf O O O O Hf Hf O O O Sn O O Sn Lu O Sn O Sn O O O O O Sn Lu O O O Sn", "tags": "10111111100010110000100100100100111111000100100010111111100011001100011121121111111122221112121212122121122122222111212221212212122211211121122211111111111111111111111", "positions_angstrom": [[6.345, 4.82, 11.611], [1.604, 3.578, 8.461], [9.005, 1.616, 9.521], [0.782, 2.367, 10.796], [6.592, 6.225, 12.406], [8.393, 9.567, 9.506], [8.74, 2.52, 15.968], [6.102, 4.826, 10.004], [4.725, 10.27, 10.847], [5.848, 6.997, 8.824], [1.526, 3.075, 6.928], [8.261, 9.441, 5.197], [10.037, 2.11, 14.819], [1.726, 1.472, 6.863], [1.766, 6.779, 14.915], [3.053, 6.719, 13.865], [8.939, 3.014, 5.843], [4.393, 4.19, 6.87], [9.164, 0.213, 7.32], [5.529, 4.785, 5.812], [6.465, 2.17, 13.887], [5.599, 0.946, 6.026], [9.341, 0.075, 5.702], [4.828, 10.359, 14.281], [7.541, 5.536, 7.381], [2.897, 3.779, 6.264], [4.746, 4.464, 18.691], [0.413, 10.182, 5.44], [8.28, 0.438, 8.64], [4.876, 4.401, 12.194], [4.138, 5.215, 8.103], [7.196, 8.347, 5.829], [2.519, 5.546, 12.735], [9.347, 8.328, 11.656], [0.557, 0.09, 9.804], [5.69, 9.371, 15.336], [1.21, 9.249, 9.242], [7.43, 3.702, 11.95], [1.435, 9.415, 7.68], [3.192, 10.084, 5.792], [8.231, 4.339, 5.14], [9.298, 0.488, 14.61], [5.116, 2.912, 7.566], [6.744, 0.899, 8.355], [8.377, 6.918, 9.578], [7.1, 5.345, 5.822], [7.702, 2.66, 6.867], [7.386, 6.855, 8.325], [2.713, 9.198, 9.824], [7.171, 6.848, 5.141], [2.074, 2.704, 9.798], [4.968, 5.79, 9.337], [10.144, 1.153, 10.58], [9.225, 2.754, 13.483], [3.8, 10.386, 9.525], [9.182, 8.248, 10.094], [7.655, 3.157, 13.471], [1.708, 10.411, 6.424], [7.702, 8.119, 7.359], [9.097, 1.572, 5.051], [1.646, 0.658, 15.384], [7.563, 4.531, 14.444], [4.488, 10.1, 8.021], [6.295, 1.896, 7.164], [0.194, 8.038, 9.474], [5.597, 2.694, 16.519], [5.653, 8.899, 5.847], [4.717, 10.113, 6.412], [10.487, 3.394, 6.354], [2.729, 3.756, 10.882], [3.526, 4.995, 11.572], [3.875, 6.142, 10.487], [5.232, 5.943, 23.9], [2.065, 3.781, 17.962], [6.021, 6.021, 18.267], [6.67, 9.446, 22.374], [0.508, 2.405, 18.446], [7.12, 7.796, 18.308], [1.562, 7.907, 18.107], [8.289, 0.703, 19.793], [2.811, 7.723, 19.679], [4.166, 2.445, 20.053], [1.648, 2.504, 20.207], [6.914, 5.909, 20.186], [2.79, 5.945, 23.849], [1.42, 2.445, 22.368], [10.482, 9.445, 23.9], [5.556, 0.696, 22.082], [10.009, 4.074, 17.73], [8.472, 4.574, 16.372], [9.483, 9.323, 19.826], [10.804, 7.695, 22.086], [5.632, 9.359, 18.565], [5.557, 7.694, 22.087], [1.035, 1.381, 13.989], [10.806, 4.196, 22.084], [0.515, 9.565, 18.503], [2.79, 2.445, 23.842], [1.43, 9.558, 15.404], [9.336, 4.194, 23.477], [6.673, 2.445, 22.379], [8.557, 4.328, 19.799], [10.482, 5.944, 23.9], [8.339, 7.672, 19.868], [4.699, 0.696, 18.42], [5.556, 4.194, 22.086], [2.831, 0.693, 21.887], [7.062, 10.11, 15.61], [1.421, 5.946, 22.374], [2.79, 9.449, 23.847], [4.084, 4.192, 23.474], [8.041, 2.448, 23.856], [8.084, 4.19, 21.893], [9.489, 6.065, 19.752], [2.985, 4.093, 19.725], [8.606, 0.374, 16.513], [8.083, 0.7, 21.893], [9.689, 0.793, 18.299], [8.083, 7.695, 21.892], [5.231, 9.444, 23.898], [4.084, 0.693, 23.472], [9.703, 9.119, 16.936], [6.67, 5.944, 22.376], [3.439, 2.902, 13.765], [4.085, 7.693, 23.476], [8.04, 9.448, 23.847], [6.932, 9.501, 20.293], [2.834, 4.196, 21.888], [9.524, 2.57, 19.932], [9.335, 7.694, 23.476], [10.484, 2.443, 23.897], [10.804, 0.694, 22.082], [6.943, 9.796, 12.304], [2.111, 5.892, 20.199], [5.231, 2.442, 23.901], [1.766, 0.662, 18.355], [5.974, 8.141, 14.286], [3.167, 0.665, 19.801], [8.041, 5.946, 23.849], [3.092, 1.142, 15.834], [7.205, 0.371, 18.128], [2.833, 7.694, 21.892], [1.421, 9.445, 22.372], [9.336, 0.694, 23.477], [9.611, 0.638, 11.956], [4.124, 9.361, 19.939], [6.751, 5.946, 16.314], [6.219, 6.159, 14.388], [7.418, 4.311, 18.115], [6.94, 2.402, 20.046], [5.106, 9.261, 12.531], [1.596, 3.196, 13.072], [9.142, 8.197, 14.252], [10.607, 8.009, 15.482], [0.491, 3.672, 14.942], [5.566, 2.527, 18.496], [4.979, 8.955, 16.687], [9.862, 6.157, 16.153], [3.049, 1.417, 9.522], [0.445, 1.465, 16.27], [4.252, 5.975, 14.674], [8.768, 9.684, 13.005], [1.155, 5.001, 16.415], [4.506, 7.211, 18.72], [1.642, 9.433, 20.27], [3.55, 8.003, 12.988], [4.707, 1.931, 14.893]]}, "run_times": ["melt and quench of 2 cells with the learned potential PET-MAD, 64 runs (167 atoms): 2,305 to 6,877 s each on 4 vCPUs (AMD EPYC, Intel Xeon).", "r²SCAN relaxation, 128 runs (167 atoms): 154 to 1,148 s each on 16 vCPUs (AMD EPYC, Intel Xeon).", "HSE06 single point, 4 runs (167 atoms): 559 to 958 s each on 16 vCPUs (AMD EPYC, Intel Xeon)."]}